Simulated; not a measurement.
{"formula": "Sc2ZrPd4Ge4", "space_group": "Immm", "property": "relaxed structure and formation energy", "method": {"name": "r²SCAN", "program": "dft", "known_error": "On alloys and other crystals with few anions or none in our tests, it missed measured formation enthalpies by 0.05 eV per atom and volumes by 1.5% on average. Its competing phases and elements may have used any of our builds. Put on one zero, their energies agreed within 0.13 meV per atom in nine of ten, but about one magnetic run in fifty ended in another state."}, "notes": ["A learned potential took the relaxation's first steps, and DFT finished it. No distortion of lower symmetry was looked for, except any that an order of spins or orbitals brings, so the crystal may be unstable against one.", "The hull is built from a list of measured and predicted phases of these elements, in the same method. Most of those were relaxed by a learned potential and then loosely by DFT, which in a few left the potential's cell as it was.", "In our tests the cohesive energies of 22 transition metals missed by 0.4 eV per atom on average, and a compound carries its elements' errors in proportion.", "The states at the Fermi level are averaged over about 0.1 eV.", "A label such as Ge1 counts that element's sites, in the structure's order.", "Our list of phases has no other structure of this formula, so none was compared."], "values": {"formation_energy_eV_per_atom": -0.842, "energy_above_hull_meV_per_atom": 24, "cohesive_energy_eV_per_atom": 4.99, "band_gap_eV": 0.0, "states_at_fermi_level_per_eV_per_atom": 0.6, "unenhanced_sommerfeld_coefficient_mJ_per_K2_per_mol_of_atoms": 1.41, "density_g_per_cm3": 7.97, "volume_Å3_per_atom": 17.0, "magnetic_order": "none", "dimensions_of_bonding": 3, "is_polar": false, "nearest_neighbours_Å": {"Pd–Ge": 2.46, "Zr–Ge": 2.92, "Sc–Ge": 2.93}, "neighbours": {"Sc": "6 Ge (4 at 2.93 and 2 at 2.94 Å), 6 Pd (4 at 2.96 and 2 at 3.05 Å) and 1 Sc at 3.32 Å", "Zr": "6 Ge at 2.92 Å and 8 Pd at 3.40 Å", "Pd": "4 Ge (1 at 2.46, 2 at 2.51 and 1 at 2.52 Å), 3 Pd (1 at 2.82 and 2 at 2.91 Å), 3 Sc (2 at 2.96 and 1 at 3.05 Å) and 2 Zr at 3.40 Å", "Ge1": "2 Pd at 2.46 Å, 1 Ge at 2.69 Å, 2 Zr at 2.92 Å and 4 Sc at 2.93 Å", "Ge2": "6 Pd (4 at 2.51 and 2 at 2.52 Å), 1 Zr at 2.92 Å and 2 Sc at 2.94 Å"}, "shortest_distances_of_other_pairs_Å": {"Sc–Zr": 3.85}, "lowest_mixture_of_other_formulas": [{"formula": "ScPdGe", "space_group": "P-62m", "share_of_atoms": 0.545, "formation_energy_eV_per_atom": -0.973, "structure_is_from": "the Materials Project"}, {"formula": "ZrPdGe", "space_group": "Pnma", "share_of_atoms": 0.273, "formation_energy_eV_per_atom": -0.95, "structure_is_from": "the Materials Project"}, {"formula": "PdGe", "space_group": "Pnma", "share_of_atoms": 0.182, "formation_energy_eV_per_atom": -0.418, "structure_is_from": "the Materials Project"}], "energy_above_that_mixture_meV_per_atom": 24}, "structure": {"cell": {"a": 4.003, "b": 6.941, "c": 13.458}, "sites": [["Sc", "4i", 0, 0, 0.3766], ["Zr", "2b", 0, 0.5, 0.5], ["Pd", "8l", 0, 0.2032, 0.1753], ["Ge", "4g", 0, 0.3059, 0], ["Ge", "4j", 0.5, 0, 0.2169]], "relaxed_in": "r²SCAN", "before_relaxation": {"source": "a calculated one from the Open Quantum Materials Database", "space_group": "Immm", "cell": {"a": 4.027, "b": 7.001, "c": 13.561}, "sites": [["Sc", "4i", 0, 0, 0.377], ["Zr", "2b", 0, 0.5, 0.5], ["Pd", "8l", 0, 0.2033, 0.1747], ["Ge", "4g", 0, 0.3069, 0], ["Ge", "4j", 0.5, 0, 0.2166]]}}, "notes_on_the_results": {"notes": ["The formation energy is relative to hcp Sc (ferromagnetic in r²SCAN, unlike the real metal; the moments lower that metal by about 40 meV per Sc atom), ω-Zr (lower in r²SCAN than its usual form), fcc Pd (ferromagnetic in r²SCAN, unlike the real metal; the moments lower that metal by about 10 meV per Pd atom) and diamond Ge.", "No lower state came from starting with parallel or opposed spins."]}, "run_times": {"relaxation_and_ground_state": ["The learned potential PET-MAD, first guess at the structure, which DFT may not use (11 atoms): 10 s on 4 vCPUs (AMD EPYC).", "r²SCAN single point, 8 runs (11 atoms): from 13 s (192 k-points, light settings) to 30 s (480 k-points) on 4 vCPUs (AMD EPYC), summing to 2.6 min.", "r²SCAN single point, 4 runs (22 atoms, spin-polarised, light settings): from 19 s (96 k-points) to 33 s (120 k-points) on 16 vCPUs (AMD EPYC), summing to 1.7 min.", "r²SCAN relaxation (11 atoms, 192 k-points, 5 steps): 10 s on 16 vCPUs (AMD EPYC).", "r²SCAN single point with band energies (11 atoms, 240 k-points, bands at 193 k-points): 16 s on 16 vCPUs (AMD EPYC).", "Together these used 46 vCPU-minutes."]}}